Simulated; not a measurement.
{"formula": "Ni9S8", "space_group": "Fm-3m", "property": "relaxed structure and formation energy", "method": {"name": "r²SCAN", "program": "dft", "known_error": "On magnetic metals in our tests, it missed measured formation enthalpies by 0.08 eV per atom and volumes by 2% on average. Its competing phases and elements may have used any of our builds. Put on one zero, their energies agreed within 0.13 meV per atom in nine of ten, but about one magnetic run in fifty ended in another state."}, "notes": ["A learned potential took the relaxation's first steps, and DFT finished it. No distortion of lower symmetry was looked for, except any that an order of spins or orbitals brings, so the crystal may be unstable against one.", "The hull is built from a list of measured and predicted phases of these elements, in the same method. Most of those were relaxed by a learned potential and then loosely by DFT, which in a few left the potential's cell as it was.", "In our tests the cohesive energies of 22 transition metals missed by 0.4 eV per atom on average, and a compound carries its elements' errors in proportion.", "The states at the Fermi level are averaged over about 0.1 eV.", "A label such as Ni1 counts that element's sites, in the structure's order.", "The formation energy is relative to ferromagnetic fcc Ni and orthorhombic S₈.", "r²SCAN can give a metal moments that are too large, or that the real one lacks, and can choose the wrong order."], "values": {"formation_energy_eV_per_atom": -0.444, "energy_above_hull_meV_per_atom": 26, "cohesive_energy_eV_per_atom": 4.3, "band_gap_eV": 0.0, "states_at_fermi_level_per_eV_per_atom": 0.74, "unenhanced_sommerfeld_coefficient_mJ_per_K2_per_mol_of_atoms": 1.74, "density_g_per_cm3": 5.2, "volume_Å3_per_atom": 14.73, "magnetic_order": "ferromagnetic", "kind_of_order_is_decided_in_this_method": true, "net_moment_μB_per_formula_unit": 4.81, "dimensions_of_bonding": 3, "is_polar": false, "nearest_neighbours_Å": {"Ni–S": 2.13}, "neighbours": {"Ni1": "6 S at 2.43 Å [NiS₆ octahedron]", "Ni2": "4 S (1 at 2.13 and 3 at 2.22 Å) and 3 Ni at 2.54 Å [NiS₄ tetrahedron]", "S1": "4 Ni at 2.13 Å", "S2": "5 Ni (4 at 2.22 and 1 at 2.43 Å)"}, "lowest_mixture_of_other_formulas": [{"formula": "NiS", "space_group": "P6_3/mmc", "share_of_atoms": 0.706, "formation_energy_eV_per_atom": -0.486}, {"formula": "Ni3S2", "space_group": "R32", "share_of_atoms": 0.294, "formation_energy_eV_per_atom": -0.432, "structure_is_from": "the Materials Project"}], "energy_above_that_mixture_meV_per_atom": 26}, "measured": ["Measured on Ni9S8 (godlevskite, C222): density 5.273 g/cm³ (calculated from X-ray cell)."], "structure": {"cell": {"a": 10.006}, "sites": [["Ni", "4a", 0, 0, 0], ["Ni", "32f", 0.3731, 0.3731, 0.3731], ["S", "8c", 0.25, 0.25, 0.25], ["S", "24e", 0.2428, 0, 0]], "relaxed_in": "r²SCAN", "before_relaxation": {"source": "a guess, made by putting other elements into another crystal's structure, and relaxing or resizing it with learned potentials", "space_group": "Fm-3m", "cell": {"a": 10.006}, "sites": [["Ni", "4a", 0, 0, 0], ["Ni", "32f", 0.3737, 0.3737, 0.3737], ["S", "8c", 0.25, 0.25, 0.25], ["S", "24e", 0.2434, 0, 0]]}}, "notes_on_the_results": {"notes": ["Through its 6 S, Ni1 shares corners with 24 Ni (Ni–S–Ni 126°). Through its 4 S, Ni2 shares edges with 3 Ni, and corners with 9 Ni (Ni–S–Ni 108 to 126°).", "Another structure of this formula, one from the Materials Project in space group C222, lies 9 meV per atom below the crystal. That structure has a formation energy of −0.453 eV per atom and 14.0 Å³ per atom, and is listed with 34 atoms in its primitive cell. On its own mesh of k-points, that structure's gap is zero in r²SCAN.", "The relaxed crystal is itself among the listed phases, one built by analogy with a form of Co₉S₈."]}, "run_times": {"relaxation_and_ground_state": ["The learned potential PET-OMat, first guess at the structure, which DFT may not use (17 atoms): 8 s on 4 vCPUs (Intel Xeon).", "r²SCAN single point, 15 runs (17 atoms): from 17 s (5×5×5 k-mesh, light settings) to 88 s (5×5×5 k-mesh, spin-polarised, light settings) on 4 vCPUs (Intel Xeon), summing to 8.6 min.", "r²SCAN single point, 11 runs (spin-polarised): from 6 s (17 atoms, 5×5×5 k-mesh, light settings) to 43 s (34 atoms, 216 k-points) on 16 vCPUs, summing to 3.8 min.", "r²SCAN relaxation (17 atoms, 6×6×6 k-mesh, spin-polarised, 5 steps): 14 s on 16 vCPUs (Intel Xeon).", "r²SCAN single point with band energies (17 atoms, 432 k-points, bands at 45 k-points, spin-polarised): 11 s on 16 vCPUs (AMD EPYC).", "Together these used 1.7 vCPU-hours."]}}